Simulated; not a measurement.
{"formula": "YMgPt2Ga2", "space_group": "P-3m1", "property": "orbital make-up of the electronic states", "method": {"name": "r²SCAN, with Löwdin's projections of the states", "program": "our DFT code", "known_error": "In our tests on 61 crystals, our DFT code and VASP agreed within 0.05 eV on a centre and 1 point on a share nine times in ten, but another choice of orbitals often changes a share by 10 to 60% of itself, and typically moves a centre by 0.1 eV, or by 0.3 for an early metal's d and 0.7 for a metal's p."}, "notes": ["Our DFT code projects the states on free atoms' orbitals, made orthogonal by Löwdin's method, and our own script averages over energy, so counts and shares are approximate.", "A shell's centre is the mean energy of the middle 80% of its filled states, over all its element's atoms, and its marks are the means around their 10% and 90% points. Its count includes its share of the bonds, so a formally empty shell has one too.", "Energies are from the Fermi level, and states are counted down to −12 eV, or −17 for Y 4d, Ga 4s and Ga 4p. A shell may have gaps between its marks, so its centre is a mean and needn't be a level. Weight in a distant band can pull a mark far out, and the centre too.", "Densities of states are of both spins, and are converged to about 5%, except beside narrow peaks and in dips. Those at the Fermi level are averaged over about 0.1 eV, so beside a steep edge they take in its tail.", "The rest of the states lies in shells that aren't named, such as most elements' outer s, or in no orbital, as between the atoms. Most metals' empty p shells aren't projected on, so their neighbours' counts and shares take in part of that weight.", "The d shell of Y is wide enough to take in part of the neighbours' states, so its weight in the filled states and at the Fermi level can be too high.", "These states are calculated without spin–orbit coupling, which would split Pt 5d."], "values": {"filled_shells": {"Y 4d": {"electrons_per_atom": 2.0, "centre_eV": -2.77, "lower_mark_eV": -6.6, "upper_mark_eV": -0.4}, "Pt 5d": {"electrons_per_atom": 9.1, "centre_eV": -3.63, "lower_mark_eV": -5.1, "upper_mark_eV": -2.3}, "Ga 4s": {"electrons_per_atom": 1.3, "centre_eV": -6.99, "lower_mark_eV": -9.1, "upper_mark_eV": -1.9}, "Ga 4p": {"electrons_per_atom": 2.5, "centre_eV": -3.32, "lower_mark_eV": -6.4, "upper_mark_eV": -0.4}}, "states_at_the_fermi_level_per_eV_per_atom": 0.43, "mean_states_per_eV_per_atom_in_ranges_from_the_fermi_level": {"−1.5 to 0 eV": 0.39, "−0.3 to 0 eV": 0.45, "0 to 0.3 eV": 0.43, "0 to 1.5 eV": 0.4}, "shares_at_the_fermi_level_percent": {"Ga 4p": 43, "Y 4d": 24, "Pt 5d": 19, "Ga 4s": 4, "the rest": 10}, "states_at_the_fermi_level_per_eV_per_atom_of_its_element": {"Y 4d": 0.61, "Pt 5d": 0.25, "Ga 4s": 0.05, "Ga 4p": 0.56}}, "structure": {"cell": {"a": 4.36, "c": 6.625}, "sites": [["Y", "1a", 0, 0, 0], ["Mg", "1b", 0, 0, 0.5], ["Pt", "2d", "1/3", "2/3", 0.2822], ["Ga", "2d", "1/3", "2/3", 0.7061]], "relaxed_in": "r²SCAN", "starting_structure": "a calculated one from the Alexandria database"}, "ground_state": {"method": "r²SCAN", "program": "our DFT code", "energy_above_hull_meV_per_atom": 10, "magnetic_order": "none"}, "notes_on_the_results": {"notes": ["Within 1.5 eV of the Fermi level the density of states, per eV and atom and averaged over about 0.1 eV, is highest (0.48) at +0.45 eV. Within 1.5 eV of the Fermi level it is lowest (0.29) at +1.35 eV."]}, "run_times": {"this_property": ["Our DFT code, r²SCAN single point with density of states (6 atoms, 600 k-points, 2,890-point k-mesh for the density of states): 12 s on 16 vCPUs (AMD EPYC)."]}}